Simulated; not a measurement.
{"formula": "MoSi2", "space_group": "P6_222", "property": "quasiparticle band gap", "method": {"name": "G₀W₀ from HSE06, without phonons or spin–orbit coupling, but for the values that name the coupling", "program": "dft", "known_error": "In our tests on six crystals whose gaps in r²SCAN are too narrow to start from, G₀W₀ from HSE06 without spin–orbit coupling was 0.1 to 0.5 eV wider than the measured gap."}, "notes": ["Those differ slightly, which adds to the error of any difference between the runs, and can by itself fail a check.", "For the gap with spin–orbit coupling, each band edge is moved as the coupling moves it in r²SCAN.", "The DFT code gives the quasiparticle levels, and our own scripts extrapolate them in plane waves and k-points and interpolate them onto a denser mesh of k-points.", "The remaining notes are on the crystal's structure and ground state.", "A real form can lie above another if it is made at high pressure or temperature. DFT can also misrank two forms, as r²SCAN puts rutile above anatase, and hcp Co above bcc."], "values": {"band_gap_eV": 0.36, "gap_type": "indirect", "valence_top_at": "L", "conduction_bottom_at": "M", "least_direct_gap_eV": 0.9, "least_direct_gap_at": "L", "numerical_error_eV": 0.06, "quasiparticle_weight_at_valence_top": 0.78, "quasiparticle_weight_at_conduction_bottom": 0.79, "gap_between_the_same_states_in_HSE06_eV": 0.54, "gap_between_the_same_states_with_bare_exchange_eV": 4.4, "band_gap_with_spin_orbit_eV": 0.36, "least_direct_gap_with_spin_orbit_eV": 0.9}, "structure": {"cell": {"a": 4.584, "c": 6.576}, "sites": [["Mo", "3c", 0.5, 0, 0], ["Si", "6i", 0.1639, 0.3278, 0]], "relaxed_in": "r²SCAN", "starting_structure": "a calculated one from the Materials Project"}, "ground_state": {"method": "r²SCAN", "program": "dft", "energy_above_hull_meV_per_atom": 30, "band_gap_eV": 0.16, "magnetic_order": "none"}, "notes_on_the_results": {"notes": ["On 144 k-points, with the screening and the empty bands cut off at 100 eV, G₀W₀'s gap is an unconverged 0.24 eV. Extrapolating the mesh, from 75 and 144 points, changes that by +0.01 eV. Extrapolating the basis, by runs with harder PAW files and cutoffs of up to 260 eV on a coarser mesh, and by a remainder that is fitted to higher cutoffs in small cells, changes it by +0.11 eV. The numerical error is about ±0.06 eV, mostly from the basis.", "Spin–orbit coupling changes r²SCAN's gap by under 0.02 eV.", "The remaining notes are on the crystal's structure and ground state.", "The crystal lies 30 meV per atom above another structure of this formula, a measured one (COD 1010282) in space group I4/mmm."]}, "run_times": {"this_property": ["G₀W₀@HSE06 quasiparticle energies with their ground state, 2 runs (9 atoms, 305 bands, 100 eV screening cutoff): 13 s (2×2×2 k-mesh) and 60 s (75 k-points) on 4 vCPUs.", "G₀W₀@HSE06 quasiparticle energies with their ground state (9 atoms, 144 k-points, 305 bands, 100 eV screening cutoff): 48 s on 16 vCPUs (AMD EPYC).", "G₀W₀@HSE06 quasiparticle energies with their ground state, 3 runs (9 atoms, 2×2×2 k-mesh): from 34 s (325 bands, 105 eV screening cutoff) to 4.3 min (1,172 bands, 260 eV screening cutoff) on 16 vCPUs (AMD EPYC), summing to 5.9 min.", "r²SCAN single point with band energies (9 atoms, 245 k-points, bands at 24 k-points): 8 s on 4 vCPUs (AMD EPYC).", "r²SCAN+SOC single point with band energies (9 atoms, 144 k-points, with a search for the band edges over many further k-points): 13 s on 4 vCPUs (AMD EPYC 9R45).", "Together these used 1.9 vCPU-hours."]}}